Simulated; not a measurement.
{"formula": "Ca3Cu2Ga3", "space_group": "Cmcm", "property": "Bader charges", "method": {"name": "r²SCAN, with Bader's analysis of the density", "program": "our DFT code", "known_error": "In our tests on over 100 crystals, our DFT code's and VASP's mean charges of an element differed by 0.01 e in the median, and by about 0.3 e at most, in perchlorates, where our DFT code's match a calculation with all the electrons."}, "notes": ["Sites are numbered by element in the order of the structure's list, and are given only where an element's atoms differ by 0.05 e or more.", "A Bader charge is not an oxidation state: in a salt it's usually smaller, and in an alloy it also counts how the atoms share the space.", "Our own script averages the atoms' charges, and gives any maximum of the density on a bond between two like atoms of a non-metal or metalloid to those atoms.", "Electrons between the atoms, as in an electride, count as an atom's unless the density has a maximum there."], "structure": {"cell": {"a": 4.442, "b": 10.259, "c": 14.729}, "sites": [["Ca", "4c", 0, 0.112, 0.25], ["Ca", "8f", 0, 0.4082, 0.1081], ["Cu", "8f", 0, 0.2955, 0.597], ["Ga", "4c", 0, 0.8093, 0.25], ["Ga", "8f", 0, 0.1225, 0.0379]], "relaxed_in": "r²SCAN", "starting_structure": "a calculated one from the Alexandria database"}, "values": {"mean_charges_e": {"Ca": 1.33, "Cu": -0.76, "Ga": -0.83}, "charges_of_unlike_sites_e": {"Ga1": -1.29, "Ga2": -0.6}, "mean_basin_volumes_Å3": {"Ca": 14.8, "Cu": 21.2, "Ga": 27.0}}, "ground_state": {"method": "r²SCAN", "program": "our DFT code", "energy_above_hull_meV_per_atom": 20, "magnetic_order": "none"}, "run_times": {"this_property": ["Our DFT code, r²SCAN single point with Bader charges (16 atoms, 288 k-points): 20 s on 16 vCPUs (AMD EPYC)."]}}